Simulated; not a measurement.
{"formula": "Li2TlTmCl6", "space_group": "R-3", "property": "refractive index and optical absorption", "method": {"name": "r²SCAN+rVV10 by independent particles, moved to HSE06's gap, without excitons, local fields, phonons or spin–orbit coupling", "program": "Our DFT code (and our DFT code for the ground state's spin–orbit coupling)", "known_error": "We have no test with 4f electrons held in the core, and in our tests on 54 other crystals with direct gaps over 1.2 eV, it missed the refractive index measured below the gap by 3% on average."}, "notes": ["If p, d or f levels of Tl form a band edge, spin–orbit coupling mixes them, which can brighten a weak or forbidden transition, though not one that parity forbids. The 4f electrons of Tm are held in the core, so every transition from or to them is missing, and the real crystal can absorb light below these onsets.", "The onsets share the error of HSE06's gap. In our tests on ten halides of Tl or Pb, HSE06 without spin–orbit coupling missed the measured gap by 0.3 eV on average, either way.", "In our tests on five halides of Tl or Pb, HSE06's gap with the coupling was 0.4 to 1.0 eV narrower than the measured one.", "Coordinates of k are in the reciprocal axes of the conventional cell.", "The remaining notes are on the crystal's structure and ground state.", "Tm is calculated as trivalent, with its 4f electrons held in the core, so their moment and levels are left out. Its PAW file is pslibrary's, regenerated with an added f projector that was set by agreement with VASP.", "Tm's empty 4f level may really lie below the conduction band, and narrow the gap.", "The gap in r²SCAN+rVV10 is usually too narrow, unless a real 4f level lies inside it.", "With spin–orbit coupling a gap in r²SCAN+rVV10 is usually too narrow, so it needn't be nearer the real one than the gap without."], "values": {"refractive_index_at_long_wavelengths": 1.73, "electronic_permittivity": 3.01, "refractive_index_at_589_nm": 1.76, "refractive_index_at_589_nm_by_polarisation": {"across c": 1.75, "along c": 1.79}, "birefringence_at_long_wavelengths": 0.033, "birefringence_at_589_nm": 0.038, "abbe_number": 35, "onset_of_direct_absorption_at_1_per_μm_eV": 5.87, "onset_above_band_gap_eV": 0.28, "onset_of_direct_absorption_at_10_per_μm_eV": 6.0, "direct_absorption_at_589_nm_per_μm": 0, "efficiency_of_an_ideal_solar_cell_0.5_μm_thick_by_direct_absorption_percent": 0.0}, "structure": {"cell": {"a": 6.455, "c": 22.59}, "sites": [["Li", "6c", 0, 0, 0.1708], ["Tl", "3a", 0, 0, 0], ["Tm", "3b", 0, 0, 0.5], ["Cl", "18f", -0.0006, 0.3306, 0.2297]], "relaxed_in": "r²SCAN+rVV10", "starting_structure": "a calculated one from the Alexandria database"}, "ground_state": {"method": "r²SCAN+rVV10", "program": "Our DFT code, and our DFT code for spin–orbit coupling", "energy_above_hull_meV_per_atom": 27, "magnetic_order_without_4f_moments": "none"}, "notes_on_the_results": {"notes": ["Every transition is moved up by 0.67 eV, which makes the least direct gap 5.87 eV, as in HSE06. The band gap in HSE06 is 5.59 eV, and without phonons nothing is absorbed between the two.", "The transition across r²SCAN+rVV10's least direct gap, at the zone-boundary point k = (0.5, 0, 0.5), is weak: its Kane energy 2|p|²/m is 0.80 eV, as a mean over polarisations (1.1 across c and 0.15 along c). The first transition at that point whose mean Kane energy is 1 eV or more lies 0.16 eV higher.", "The polarisations' onsets lie close together: their spread, from where one reaches 1 per μm to where all do, is 0.07 eV.", "Up to 13 eV, the mean ε₂, smoothed by 0.1 eV, has peaks of 5.5 at 7.6 eV and 4.3 at 10.1 eV.", "The mean indices, the absorption, its onsets and the efficiency are from n and k averaged over the three principal polarisations, whose permittivities are the eigenvalues of the complex tensor. The electronic permittivity is the mean of those eigenvalues in the static limit, and so needn't be the mean index squared.", "Spin–orbit coupling, which is left out, narrows the least direct gap by an estimated 0.44 eV, and may move the onsets by as much. That estimate is from r²SCAN's gaps with and without the coupling, in our DFT code.", "The remaining notes are on the crystal's structure and ground state.", "The earlier builds can't add it with PAW files that hold 4f electrons in the core. The two runs' gaps are 4.46 eV with the coupling and 4.91 eV without it, and the gap that is given adds that change to the ground state's own."]}, "run_times": {"this_property": ["Our DFT code, HSE06 single point with band energies (10 atoms, 25 k-points, bands at 3 k-points): 49 s on 16 vCPUs (Intel Xeon).", "Our DFT code, r²SCAN+rVV10 single point with independent-particle optics (10 atoms, 81 k-points, 90 bands, k·p interpolation between the k-points): 59 s on 4 vCPUs (Intel Xeon).", "Our DFT code, r²SCAN+rVV10 single point with independent-particle optics (10 atoms, 81 k-points, 1 k-point for the optics, 33 empty bands): 42 s on 4 vCPUs (Intel Xeon).", "Together these used 20 vCPU-minutes."]}}